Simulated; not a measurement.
{"formula": "BaAg2SiTe3Se", "space_group": "Cm", "property": "orbital make-up of the electronic states", "method": {"name": "r²SCAN+rVV10, with Löwdin's projections of the states", "program": "our DFT code", "known_error": "In our tests on 61 crystals, our DFT code and VASP agreed within 0.05 eV on a centre and 1 point on a share nine times in ten, but another choice of orbitals often changes a share by 10 to 60% of itself, and typically moves a centre by 0.1 eV, or by 0.3 for an early metal's d and 0.7 for a metal's p."}, "notes": ["Our DFT code projects the states on free atoms' orbitals, made orthogonal by Löwdin's method, and our own script averages over energy, so counts and shares are approximate.", "A shell's centre is the mean energy of the middle 80% of its filled states, over all its element's atoms, and its marks are the means around their 10% and 90% points. Its count includes its share of the bonds, so a formally empty shell has one too.", "The shares of the highest filled and the lowest empty state are means over any states that are degenerate with them. Those within 0.3 eV can differ, since a flatter band nearby can outweigh that state.", "The rest of the states lies in shells that aren't named, such as most elements' outer s, or in no orbital, as between the atoms. Most metals' empty p shells aren't projected on, so their neighbours' counts and shares take in part of that weight.", "The empty d shell of Ba is projected on for the shares, and not for the counts.", "The d shell of Ba is wide enough to take in part of the neighbours' states, so its weight in the filled states can be too high.", "These states are calculated without spin–orbit coupling, which would split Ba 5p, Se 4p and Te 5p.", "The remaining notes are on the crystal's structure and ground state.", "r²SCAN+rVV10 puts Cu's and Ag's filled d levels too high, so such a compound's gap is typically 0.6 to 1.1 eV too narrow, and can close."], "structure": {"cell": {"a": 8.71, "b": 10.627, "c": 6.682, "beta": 129}, "sites": [["Ag", "4b", 0, 0.2455, 0], ["Ba", "2a", 0.4704, 0, 0.4631], ["Si", "2a", 0.9923, 0, 0.5172], ["Te", "2a", 0.6442, 0, 0.1039], ["Te", "4b", 0.1497, 0.1951, 0.5064], ["Se", "2a", 0.0096, 0, 0.8706]], "relaxed_in": "r²SCAN+rVV10", "starting_structure": "a calculated one from the Open Quantum Materials Database"}, "values": {"filled_shells": {"Ag 4d": {"electrons_per_atom": 9.9, "centre_eV": -4.47, "lower_mark_eV": -5.3, "upper_mark_eV": -3.1}, "Ba 5p": {"electrons_per_atom": 6.0, "centre_eV": -14.11, "lower_mark_eV": -14.4, "upper_mark_eV": -13.5}, "Si 3p": {"electrons_per_atom": 2.4, "centre_eV": null, "lower_mark_eV": null, "upper_mark_eV": -3.0}, "Te 5s": {"electrons_per_atom": 1.8, "centre_eV": -11.71, "lower_mark_eV": -12.9, "upper_mark_eV": -7.4}, "Te 5p": {"electrons_per_atom": 4.7, "centre_eV": -3.18, "lower_mark_eV": -5.8, "upper_mark_eV": -1.3}, "Se 4p": {"electrons_per_atom": 4.8, "centre_eV": -3.59, "lower_mark_eV": -6.2, "upper_mark_eV": -1.6}}, "shares_within_0.3_eV_of_the_valence_band_top_percent": {"Te 5p": 63, "Ag 4d": 17, "Se 4p": 14, "Si 3p": 1, "the rest": 4}, "shares_within_0.3_eV_of_the_conduction_band_bottom_percent": {"Ba 5d": 24, "Te 5p": 24, "Se 4p": 6, "Ag 4d": 3, "Te 5s": 2, "Si 3p": 2, "the rest": 39}, "shares_of_the_highest_filled_state_percent": {"Te 5p": 65, "Ag 4d": 18, "Se 4p": 15, "the rest": 3}, "shares_of_the_lowest_empty_state_percent": {"Ba 5d": 30, "Te 5p": 25, "Se 4p": 6, "Ag 4d": 3, "the rest": 36}}, "ground_state": {"method": "r²SCAN+rVV10", "program": "our DFT code", "energy_above_hull_meV_per_atom": 38, "magnetic_order": "none"}, "notes_on_the_results": {"notes": ["Part of Si 3p lies far down, among the s bands, which pull its lower mark down to −12.5 eV, and can pull its centre too, which comes out at −6.17 eV, so neither is given as a value.", "Energies are from the valence-band top, and states are counted down to −12 eV, or −17 for Ba 5p, Si 3p, Te 5s, Te 5p and Se 4p. A shell may have gaps between its marks, so its centre is a mean and needn't be a level. Weight in a distant band can pull a mark far out, and the centre too.", "The highest energy at which Ba 5p holds most of the states is −13.71 eV, and the next band begins 1.00 eV above that."]}, "run_times": {"this_property": ["Our DFT code, r²SCAN+rVV10 single point with density of states, 2 runs (8 atoms, 150 k-points, 1,100-point k-mesh for the density of states): 54 to 58 s each on 16 vCPUs (AMD EPYC).", "Of these, the runs added for the analysis of the shells (methods run: r²SCAN+rVV10) used 14 vCPU-minutes.", "Of these, the runs added for the analysis of the band edges (methods run: r²SCAN+rVV10) used 15 vCPU-minutes.", "A calculation may also rest on runs that weren't added for it."]}}